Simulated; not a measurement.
{"formula": "CaBiO3", "space_group": "R3", "property": "surface energy and band edges", "of": {"face": "(1 0 -1 4)", "terminations": ["O, with O at 0.61 Å, O at 0.75 Å and 2 Ca at 1.21 Å beneath it as cut", "O, with 2 O at 0.95 Å beneath it as cut"]}, "method": {"name": "r²SCAN on a slab", "program": "dft"}, "notes": ["The cut parts a slightly buckled plane of atoms, and a face that ends in the whole plane can have very different values.", "The cut breaks 8.2 Bi–O (2.17 to 2.49 Å) and 8.2 Ca–O (2.34 to 2.47 Å) bonds per nm², for the two new faces together.", "The slab's two sides differ, so its energy and stress are their means, and any pair of numbers is in the order of the terminations.", "The slab is bare and stoichiometric. A learned potential (PET-OMat) chose its cut.", "The values leave out spin–orbit coupling.", "The remaining notes are on the crystal's structure and ground state.", "The gap in r²SCAN is typically 20 to 30% too narrow, by our tests."], "caution": "Some of these results are doubtful; see the notes after them.", "values": {"mean_surface_energy_J_per_m2": null, "ionisation_energy_eV": null, "electron_affinity_eV": null}, "structure": {"cell": {"a": 5.818, "c": 15.287}, "sites": [["Ca", "3a", 0, 0, 0], ["Ca", "3a", 0, 0, 0.494], ["Bi", "3a", 0, 0, 0.2181], ["Bi", "3a", 0, 0, 0.7081], ["O", "9b", 0.0443, 0.7081, 0.7734], ["O", "9b", 0.0612, 0.3761, 0.2813]], "relaxed_in": "r²SCAN", "starting_structure": "a calculated one from the Alexandria database", "slab": {"atoms": 60, "thickness_A": 18.3, "surface_cell": {"a": 5.82, "b": 8.43, "gamma": 90.0}}}, "ground_state": {"method": "r²SCAN", "program": "dft", "energy_above_hull_meV_per_atom": 20, "magnetic_order": "none"}, "notes_on_the_results": {"notes": ["As cut, the slab has an electric field inside, from a polar cut or from charge that passes between its sides, and it wasn't relaxed. Another termination of this face needn't have one. Such a field tilts a slab's levels, and makes its energy depend on its thickness. So its figures are unreliable, and none is given as a value.", "The remaining notes are on the crystal's structure and ground state.", "The crystal lies 20 meV per atom above another structure of this formula, one from OQMD in space group R3 too but with its atoms arranged differently."], "on_the_method": {"known_error": "None applies, since it gives no value."}}, "run_times": {"this_property": ["The learned potential PET-OMat, first guess at the structure, which DFT may not use (10 atoms): 9 s on 4 vCPUs (Intel Xeon).", "The learned potential PET-OMat, screening and relaxations of candidate slabs, 6 runs (at most 128 atoms): from 79 s (1 face) to 7.0 min (14 faces) on 16 vCPUs, summing to 15 min.", "r²SCAN single point, 34 runs: from 12 s (40 atoms, 16 k-points, cell with vacuum) to 14 min (90 atoms, 50 k-points, cell with vacuum) on 16 vCPUs (Intel Xeon), summing to 2.1 h.", "r²SCAN single point, 9 runs: from 18 s (10 atoms, 96 k-points) to 41 s (40 atoms, 4 k-points, cell with vacuum) on 4 vCPUs (Intel Xeon), summing to 4.0 min.", "r²SCAN relaxation in a fixed cell, 8 runs (cell with vacuum): from 51 s (40 atoms, 6 k-points, 8 steps) to 20 min (120 atoms, 20 k-points, 13 steps) on 16 vCPUs (Intel Xeon), summing to 40 min.", "r²SCAN single point with band energies (60 atoms, 12 k-points, bands at 20 k-points, cell with vacuum): 3.0 min on 16 vCPUs (Intel Xeon).", "r²SCAN single point with band energies, 2 runs (10 atoms, bands at 1 k-point): 11 s (4×4×4 k-mesh) and 12 s (100 k-points) on 4 vCPUs (Intel Xeon).", "HSE06 single point with band energies (10 atoms, 100 k-points, bands at 3 k-points): 62 s on 16 vCPUs (Intel Xeon).", "HSE06 single point, 2 runs (cell with vacuum): 54 s (40 atoms, 4 k-points) and 9.3 min (60 atoms, 8 k-points) on 16 vCPUs (Intel Xeon).", "Together these used 52 vCPU-hours.", "These runs were for 10 cuts of its faces together."]}}